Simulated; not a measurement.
{"formula": "La2(SeO3)3", "space_group": "Pnma", "property": "point defect", "of": {"defect": "interstitial La"}, "method": {"name": "r²SCAN supercell at one k-point, searched from several starting structures in PBEsol, corrected for its size, and set against HSE06's band edges", "program": "VASP 6.6.1, with our DFT code for the band edges and the permittivity, and pydefect 0.10.1 for the correction"}, "notes": ["Charges from +3 to +1 were calculated, in a supercell of 112 atoms whose images lie 11.1 Å apart. There, at one mean-value k-point, away from Γ, VASP relaxed six defect structures with PBEsol, and then, with r²SCAN, the best at each charge that the defect held. A relaxation stops, often at its first step in the second functional, once it is predicted to gain under 4 meV more in the first or 8 meV in the second, and that gain is counted. One that runs out of steps may have up to 50 meV left. The size correction (after Kumagai and Oba) uses a static permittivity of 11.0 to 12.3 by axis.", "Each charge's spin was chosen at a k-point that splits degenerate levels, and in PBEsol unless another came close there, so a higher one may be the true one. Only its likeliest places were calculated, so a lower one may have been missed. Only the nearest neighbours are listed, so longer bonds may be left out.", "The remaining notes are on the crystal's structure and ground state.", "The gap in r²SCAN is typically 20 to 30% too narrow, by our tests."], "caution": "Some of these results are doubtful; see the notes after them.", "values": {"stable_charges": null, "transition_levels": null, "formation_energy_with_fermi_level_at_valence_band_top_eV": null, "formation_energy_with_fermi_level_in_mid_gap_eV": null}, "structure": {"cell": {"a": 8.476, "b": 14.327, "c": 7.1}, "sites": [["La", "8d", 0.1987, 0.0639, 0.1813], ["Se", "4c", 0.4572, 0.25, 0.408], ["Se", "8d", 0.0478, 0.1245, 0.68], ["O", "4c", 0.1565, 0.25, 0.0682], ["O", "8d", 0.0572, 0.6557, 0.7618], ["O", "8d", 0.0745, 0.0403, 0.8508], ["O", "8d", 0.1149, 0.575, 0.413], ["O", "8d", 0.2004, 0.0974, 0.534]], "relaxed_in": "r²SCAN", "starting_structure": "a measured one from the Crystallography Open Database"}, "ground_state": {"method": "r²SCAN", "program": "our DFT code", "energy_above_hull_meV_per_atom": 0, "magnetic_order": "none"}, "notes_on_the_results": {"notes": ["The band edges are HSE06's, by our DFT code, 5.1 eV apart. Aligned by the mean electrostatic potential, HSE06's valence-band top lies 0.59 eV below r²SCAN's, and its conduction-band bottom 0.42 eV above r²SCAN's, whose gap is 4.04 eV with the supercell's settings. Unless it is said below, a deep level stays put while those edges move, so its depth changes by that edge's shift.", "The defect's levels aren't settled, since at a charge of +1 the whole cell rearranged. Started from the same rearrangement, the perfect supercell gains nothing that matters in PBEsol, so the rearrangement is the defect's own, and reaches too far for this cell.", "The study goes on without counting those runs of the defect, so none of the numbers below is settled. That leaves no calculated state at a charge of +1, though one there may be stable. It may lie far lower, so any formation energy below may be far too high, and any charge beyond those that were calculated is a guess. As the Fermi level rises through the gap, the defect's charge goes from +3 to +2, then +1, then 0. (+3/+2) lies 3.18 eV above the valence-band top and 1.88 eV below the conduction-band bottom. (+2/+1) isn't settled: at a charge of +1, a state that holds its electron may be missing. (+1/0) isn't settled: at a charge of +1, a state that holds its electron may be missing. It isn't known whether the defect can turn negative.", "At a charge of +3, it has 5 O at 2.28 to 2.69 Å, and 2 O atoms have moved 0.6 to 0.8 Å towards it. At a charge of +2, with one unpaired electron and 34% of the atoms' spin on one La, it has 5 O at 2.37 to 2.63 Å, and 2 O atoms have moved 0.6 to 0.7 Å towards it.", "Formation energy, not settled: 4.79 eV with the Fermi level in mid-gap (−2.79 eV at the valence-band top and 10.04 eV or less at the conduction-band bottom), under the conditions of growth that favour the defect most, with a chemical potential, counted from the element at 0 K, of −6.95 eV for La, in equilibrium with solid La₂O₂(SeO₃) from our own calculations and solid La₄O₄Se₃ from the Materials Project. Under the conditions that favour it least, it costs 2.41 eV more. Where the energy is below zero, the defect would form until it had moved the Fermi level.", "At a charge of +2 the defect can capture a hole from the valence-band top, which frees 3.18 eV. Its luminescence isn't settled, since its levels aren't, so these numbers are only for information. The atoms then move, by 3.9 amu^½ Å in mass-weighted distance, and give 0.77 eV to phonons, so the emission peaks at 2.41 eV. Of that relaxation, 0.31 eV is the correction for the cell's size, mostly for the ions' polarisation beyond it. The motion and its forces are only those within the cell. By the forces that set off that motion, the phonons' mean energy is 59 meV, and so the Huang–Rhys factor is 13. That makes the band 0.50 eV wide at half its height in the cold, and 0.56 eV at 300 K. The two states' parabolas cross 1.9 eV up, which is the classical barrier to capture without light. Any error in HSE06's gap passes into these energies.", "At a charge of +1 at least one starting structure didn't settle, or rearranged the whole cell, and is left out. Where La has a partly filled d or f shell, its levels are less sure, since r²SCAN misplaces such a shell. Much of the conduction-band bottom lies on La, whose 4f levels r²SCAN misplaces, so the defect's levels are less sure than usual.", "These further numbers aren't settled. A state at a charge of +1 isn't counted, since the whole cell rearranged. If it is counted, then by r²SCAN's own states, at +3, +2 and +1, the metastable (+2/+1) lies 1.47 eV above the valence-band top, and (+3/+1) lies 2.33 eV above the valence-band top. The formation energy in mid-gap is then 4.39 eV, under the conditions of growth that favour the defect most.", "The remaining notes are on the crystal's structure and ground state.", "Learned potentials relaxed some other structures of this formula and put them higher, and DFT didn't calculate them, so one may still be lower."], "on_the_method": {"known_error": "This sort of defect wasn't checked systematically, but donors' levels deeper than 0.1 eV were 0.4 eV from measured ones on average, and anion vacancies' 0.6 eV; formation energies were 0.5 eV off for Schottky and Frenkel pairs, nearly all in halides, and a like calculation of neutral oxygen vacancies was 0.8 eV off."}}, "run_times": {"this_property": ["Our DFT code, r²SCAN single point (56 atoms, 12 k-points): 23 s on 4 vCPUs (AMD EPYC).", "Our DFT code, HSE06 single point with band energies (56 atoms, 8 k-points, bands at 1 k-point): 6.2 min on 32 vCPUs (AMD EPYC).", "Our DFT code, r²SCAN single point with band energies (56 atoms, 24 k-points, bands at 4 k-points): 18 s on 16 vCPUs (AMD EPYC).", "Our DFT code, r²SCAN DFPT Γ-point phonons, permittivity and Born charges with their ground state (56 atoms, 12 k-points, further k-points of its own for the field's response): 3.9 min on 16 vCPUs (AMD EPYC).", "pydefect, finite-size charge corrections, 13 runs: 2 to 4 s each on 4 vCPUs, summing to 31 s.", "Its runs, timed or not, include those on the perfect crystal, and any on an element, but not those behind its hull of competing phases."]}}